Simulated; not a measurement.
{"formula": "Rb2LiGa3F12", "space_group": "R-3m", "property": "orbital make-up of the electronic states", "method": {"name": "r²SCAN, with Löwdin's projections of the states", "program": "our DFT code", "known_error": "In our tests on 61 crystals, our DFT code and VASP agreed within 0.05 eV on a centre and 1 point on a share nine times in ten, but another choice of orbitals often changes a share by 10 to 60% of itself, and typically moves a centre by 0.1 eV, or by 0.3 for an early metal's d and 0.7 for a metal's p."}, "notes": ["Our DFT code projects the states on free atoms' orbitals, made orthogonal by Löwdin's method, and our own script averages over energy, so counts and shares are approximate.", "A shell's centre is the mean energy of the middle 80% of its filled states, over all its element's atoms, and its marks are the means around their 10% and 90% points. Its count includes its share of the bonds, so a formally empty shell has one too.", "What a shell has below the lowest energy that is counted, as in the 2s bands of N, O and F, is left out, so its count can be short.", "Energies are from the valence-band top, and states are counted down to −12 eV, or −17 for Rb 4p and Ga 4s. A shell may have gaps between its marks, so its centre is a mean and needn't be a level. Weight in a distant band can pull a mark far out, and the centre too.", "The shares of the highest filled and the lowest empty state are means over any states that are degenerate with them. Those within 0.3 eV can differ, since a flatter band nearby can outweigh that state.", "These states are calculated without spin–orbit coupling, which would split Rb 4p.", "The remaining notes are on the crystal's structure and ground state.", "The gap of a halide in r²SCAN is typically 25 to 35% too narrow, by our tests."], "caution": "Some of these results are doubtful; see the notes after them.", "structure": {"cell": {"a": 7.212, "c": 17.223}, "sites": [["Rb", "6c", 0, 0, 0.3657], ["Li", "3a", 0, 0, 0], ["Ga", "9d", 0.5, 0, 0.5], ["F", "18h", 0.1292, 0.8708, 0.1877], ["F", "18h", 0.1355, 0.8645, 0.9366]], "relaxed_in": "r²SCAN", "starting_structure": "a calculated one from the Alexandria database"}, "values": {"filled_shells": {"Rb 4p": {"electrons_per_atom": 6.0, "centre_eV": -7.12, "lower_mark_eV": -7.2, "upper_mark_eV": -7.0}, "Ga 4s": {"electrons_per_atom": 0.4, "centre_eV": -5.2, "lower_mark_eV": -5.9, "upper_mark_eV": -3.0}, "Ga 4p": {"electrons_per_atom": 0.6, "centre_eV": -3.19, "lower_mark_eV": -5.1, "upper_mark_eV": -1.4}, "F 2p": {"electrons_per_atom": 5.7, "centre_eV": -1.56, "lower_mark_eV": -4.1, "upper_mark_eV": -0.3}}, "shares_within_0.3_eV_of_the_valence_band_top_percent": {"F 2p": 98, "the rest": 1}, "shares_within_0.3_eV_of_the_conduction_band_bottom_percent": {"Ga 4s": 30, "F 2p": 9, "Ga 4p": 1, "the rest": 60}, "shares_of_the_highest_filled_state_percent": {"F 2p": 99, "the rest": 1}, "shares_of_the_lowest_empty_state_percent": {"Ga 4s": 28, "F 2p": 7, "the rest": 64}}, "ground_state": {"method": "r²SCAN", "program": "our DFT code", "energy_above_hull_meV_per_atom": 8, "magnetic_order": "none"}, "notes_on_the_results": {"notes": ["The highest energy at which Rb 4p holds most of the states is −7.01 eV, and the next band begins 1.00 eV above that.", "The rest of the states lies in shells that aren't named, such as most elements' outer s, or in no orbital, as between the atoms. At the conduction-band bottom it is so large that the named shells are a poor description. Most metals' empty p shells aren't projected on, so their neighbours' counts and shares take in part of that weight.", "The remaining notes are on the crystal's structure and ground state.", "The crystal lies 8 meV per atom above another structure of this formula, one built by analogy with a form of Rb₂LiMn₃F₁₂, in space group P-1."]}, "run_times": {"this_property": ["Our DFT code, r²SCAN single point with density of states (18 atoms, 5×5×5 k-mesh, 10×10×10 k-mesh for the density of states): 12 s on 16 vCPUs (AMD EPYC)."]}}